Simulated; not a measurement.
{"formula": "CoPd2Au", "space_group": "P4/mmm", "property": "magnetic ground state among collinear orders", "method": {"name": "r²SCAN", "program": "dft", "known_error": "On metals of V to Ni other than oxides and halides in our tests, it told rightly whether a magnet has a net moment or is an antiferromagnet in 82 of 96, made strong magnets' net moments 14% too large on average, and gave moments to 13 of 22 that have no magnetic order. Its competing phases and elements may have used any of our builds. Put on one zero, their energies agreed within 0.13 meV per atom in nine of ten, but about one magnetic run in fifty ended in another state."}, "notes": ["The moments are spins alone, and a site's is that within a sphere whose radius is about 0.4 of its atom's shortest bond.", "The values with spin–orbit coupling rest on a further run, with no atom moved and the spins started along c. All the others leave it out.", "Moments that are too large can reverse the polarisation's sign, as they do in iron.", "r²SCAN puts the magnetic metals Cr, Fe and Co too low in energy beside many of their compounds, so one that has been made can seem unstable, most of all where that element is among its competing phases.", "In our tests r²SCAN made most magnetic metals' net moments too large, a few by over half. A weak moment can be several times too large, and even a large one may not be real."], "caution": "Some of these results are doubtful; see the notes after them.", "structure": {"cell": {"a": 2.758, "c": 7.742}, "sites": [["Co", "1a", 0, 0, 0], ["Pd", "2h", 0.5, 0.5, 0.2245], ["Au", "1b", 0, 0, 0.5]], "relaxed_in": "r²SCAN", "starting_structure": "a calculated one from the Alexandria database"}, "values": {"magnetic_order": "ferromagnetic", "kind_of_order_is_decided_in_this_method": false, "net_moment_μB_per_formula_unit": 2.62, "magnetisation_T": 0.52, "site_moments_μB": {"Co": 2.25, "Pd": 0.26}, "spin_polarisation_at_fermi_level_percent": -66, "with_spin_orbit": {"sizes_of_spin_moments_μB": {"Co": 2.25, "Pd": 0.26}, "net_spin_moment_μB_per_formula_unit": 2.61}, "without_it_on_the_same_k_points": {"sizes_of_spin_moments_μB": {"Co": 2.25, "Pd": 0.26}, "net_spin_moment_μB_per_formula_unit": 2.62}, "list_of_orders": [{"order": "parallel spins", "energy_meV_per_magnetic_atom": 0}, {"order": "spins opposed in none of the Co–Co pairs at 2.76 Å, none at 3.90 Å and all at 7.73 Å", "energy_meV_per_magnetic_atom": 0.9}, {"order": "spins opposed in all of the Co–Co pairs at 2.76 Å, none at 3.90 Å and none at 7.73 Å", "energy_meV_per_magnetic_atom": 46}, {"order": "spins opposed in 1/4 of the Co–Co pairs at 2.76 Å, half at 3.90 Å and none at 7.73 Å", "energy_meV_per_magnetic_atom": 59}]}, "ground_state": {"method": "r²SCAN", "program": "dft", "energy_above_hull_meV_per_atom": 33}, "notes_on_the_results": {"notes": ["By their coarse meshes of k-points, the list's energies can be several meV off.", "The polarisation is averaged over about 0.1 eV, and is negative since it favours the minority spin.", "The magnetic order is undecided, since the lowest states are too close to rank with confidence. One of them has opposed spins and no net moment, and the values are for another.", "No state is clearly lower than this one, of those found from ten collinear starts. The list's distances and energies, per Co, are from rougher runs with fewer k-points, on the structure relaxed from parallel spins. With the two compared states relaxed and with the full k-points, the best other state lies 0.2 meV per Co lower. That is so slight that parallel spins are shown by convention. The list leaves out further states, from +75 up."]}}